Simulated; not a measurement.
{"material": "AlN with Sc on 8.33% of the cation sites, as a (0001) film at -3% biaxial strain", "series": ["AlN with 4 Sc on cation sites, in a cell of 48 formula units, as a film: the strain changes", "AlN with 4 X on cation sites, in a cell of 48 formula units, as a film at -3% strain: the element X changes", "AlN with n Sc on cation sites, in a cell of 48 formula units, as a film at -3% strain: the number n changes"], "method": "Plane-wave PAW DFT in our DFT code, with static nuclei, in a neutral periodic cell of 48 formula units, Al44Sc4N48. Structures were searched with the learned potential PET-MAD, which also proposed the steps, and relaxed on r²SCAN+rVV10's forces at the k-point (¼, ¼, ¼). Values in r²SCAN, PBEsol and LDA are each relaxed again in that functional, on its own lattice, and HSE06's are single points on the r²SCAN+rVV10 structures. Energies, gaps and charges are taken on four k-points that include Γ, after a search for lower electronic states, which also tries spin in the main method, and in the others if the gap is narrow. A gap is between the last filled and the first empty level there, a defect's included. The smooth cutoff is centred at 570 eV, or 510 eV in HSE06. The film is a bulk cell with no surfaces, whose plane is held at this strain from the same composition's stress-free wurtzite phase (positive is tensile). Its height is free. The cations are in one fixed quasi-random arrangement. Coordinations are Hoppe's effective ones, with their weighted bond lengths. The dopants' and vacancies' sites aren't searched again in the reversed state, so it can differ in energy. Uniform reversal is a climbing elastic band on which the columns of atoms along c are held in step. The atoms are otherwise free. A barrier is its top over the starting state. That top wasn't tested for a second unstable direction, so a lower way may lie beside it. The polarisation is half the charge that a reversal moves along c, by Berry phases. Those phases, and the images' and the reversed state's energies, are at (¼, ¼, ¼). The steepest slope is the field along c at which the band's own path would run downhill throughout. Nothing is relaxed in a field, so it only estimates the intrinsic coercive field. Real films switch by nuclei and moving walls, at lower fields. The free path holds no atoms, and its barrier depends on the cell's size. It was searched with PET-MAD, on which its way between the saddles rests. The other methods have only the saddle that is highest in the main one.", "known_errors": ["The checks against measurements give mean differences, for r²SCAN+rVV10 unless another method is named. Our marks were set beforehand. A value's is in brackets, and changes between compositions or stresses have to be within 50% of their size, with 80% going the right way.", "The polarisation, against the remanent one of AlScN, AlBN, AlYN, AlGdN, GaScN and ZnMgO films: 7% off on 15 values (mark 10%); the changes are 37% off; 6 of 6 go the right way. This met our marks.", "The steepest slope of a uniform reversal's energy against its polarisation, in stress-free cells, against alloy films' coercive fields: 4.0 times as large on 9 values (mark 50%). This missed our marks. In clamped AlScN it's 6 times. Films switch by nuclei and moving walls.", "That slope's relative changes, against those of coercive fields: the changes are 39% off; 12 of 14 go the right way. This met our marks.", "Barriers have no measured values. Other dopants weren't checked, nor the effects of vacancies.", "VASP's r²SCAN+rVV10 differs by 1% on 6 barriers (of 228 meV per formula unit on average).", "In undoped crystals, on 24 barriers (of 409 meV per formula unit on average), the differences from the RPA are 3% for r²SCAN+rVV10, 4% for r²SCAN, 8% for PBEsol, 4% for LDA and 2% for HSE06.", "The free path is searched twice, the second time harder, and the lower sound one is kept. ", "Our DFT code warns that the Berry phases' mesh is coarse, but 2×2×4 k-points changed 7 polarisations by 0.2% at most.", "Another quasi-random arrangement of the dopants changed 12 uniform barriers by 4% on average, and 19 meV per formula unit at most."], "starting_state": {"r²SCAN+rVV10": {"a_A": 3.047, "c_A": 5.087, "c_over_a": 1.669, "mean_u": 0.3746, "least_and_most_buckling_of_a_column_A": [0.55, 0.68], "volume_per_cation_site_A3": 20.46, "by_element": {"Al": {"coordination": 4.0, "bond_A": 1.867, "bader_charge_e": 2.5}, "Sc": {"coordination": 4.0, "bond_A": 2.025, "bader_charge_e": 1.86}, "N": {"coordination": 3.9, "bond_A": 1.875, "bader_charge_e": -2.45}}, "mean_stress_in_the_plane_GPa": -14.8}, "gap_eV": {"r²SCAN+rVV10": 4.91, "HSE06": 5.8}}, "uniform_reversal": {"by the layered hexagonal structure": {"motion": "Each buckled layer flattens, and buckles the other way.", "barrier_meV_per_formula_unit": {"r²SCAN+rVV10": 645.1, "r²SCAN": 645.2, "PBEsol": 599.7, "LDA": 616.5, "HSE06": 637.7}, "polarisation_uC_per_cm2": {"r²SCAN+rVV10": 144.9, "r²SCAN": 144.5, "PBEsol": 144.2, "LDA": 146.6}, "steepest_slope_as_a_field_there_and_back_MV_per_cm": {"r²SCAN+rVV10": [49.3, 49.3], "r²SCAN": [49.4, 49.4], "PBEsol": [45.8, 45.8], "LDA": [47.6, 47.6]}, "reversed_state's_energy_meV_per_formula_unit": {"r²SCAN+rVV10": 0.0, "r²SCAN": 0.0, "PBEsol": 0.0, "LDA": 0.0}, "r²SCAN+rVV10": {"anions'_mean_travel_against_the_cations_A": 1.276, "effective_charge_of_an_anion_over_that_travel_e": -2.9, "images": {"charge_switched_uC_per_cm2": [0.0, 7.3, 21.6, 43.7, 73.6, 108.5, 144.9, 181.4, 216.3, 246.2, 268.5, 282.5, 289.8], "energy_meV_per_formula_unit": [0.0, 26.7, 106.8, 240.4, 421.3, 582.8, 645.1, 582.6, 421.0, 239.4, 105.5, 26.6, 0.0], "largest_force_left_eV_per_A": 0.03}}, "top": {"r²SCAN+rVV10": {"a_A": 3.047, "c_A": 4.6, "c_over_a": 1.51, "mean_u": 0.5, "least_and_most_buckling_of_a_column_A": [0.0, 0.0], "volume_per_cation_site_A3": 18.5, "by_element": {"Al": {"coordination": 3.1, "bond_A": 1.753, "bader_charge_e": 2.52}, "Sc": {"coordination": 3.9, "bond_A": 1.96, "bader_charge_e": 1.83}, "N": {"coordination": 3.1, "bond_A": 1.761, "bader_charge_e": -2.47}}, "mean_stress_in_the_plane_GPa": -58.5}, "gap_eV": {"r²SCAN+rVV10": 3.18, "HSE06": 3.98}}}}, "lowest_free_path_found": {"search": "PET-MAD relaxed 10 paths, towards 1 reversed state. The one that was kept, by its r²SCAN+rVV10 top, began as the route by the layered hexagonal structure, taken by single columns. It has 22 high summits in PET-MAD, of which r²SCAN+rVV10 refined 1.", "barrier_meV_per_formula_unit": {"r²SCAN+rVV10": 91.0, "r²SCAN": 86.0, "PBEsol": 90.2, "LDA": 94.4, "HSE06": 86.5}, "r²SCAN+rVV10": {"barrier_eV_per_cell": 4.37, "barrier_over_the_lowest_uniform_one": 0.14, "columns_at_the_top": {"under a fifth of the way": 7, "on their way": 1, "over four fifths of the way": 16}}, "top": {"r²SCAN+rVV10": {"a_A": 3.047, "c_A": 5.217, "c_over_a": 1.712, "mean_u": 0.5481, "least_and_most_buckling_of_a_column_A": [-0.73, 0.72], "volume_per_cation_site_A3": 20.98, "by_element": {"Al": {"coordination": 3.9, "bond_A": 1.859, "bader_charge_e": 2.5}, "Sc": {"coordination": 4.0, "bond_A": 2.031, "bader_charge_e": 1.88}, "N": {"coordination": 3.9, "bond_A": 1.868, "bader_charge_e": -2.45}}, "mean_stress_in_the_plane_GPa": -14.7}, "gap_eV": {"r²SCAN+rVV10": 4.33, "HSE06": 5.08}}}, "changes": {"from": "AlN with Sc on 8.33% of the cation sites, as a (0001) film at 0% biaxial strain", "the barrier to uniform reversal by the layered hexagonal structure, in meV per formula unit": {"r²SCAN+rVV10": 266.0, "r²SCAN": 259.9, "PBEsol": 260.9, "LDA": 273.3, "HSE06": 261.8, "methods_agree_on_the_sign": "yes"}, "the barrier on the lowest free path found, in meV per formula unit": {"r²SCAN+rVV10": 7.5, "r²SCAN": 6.1, "PBEsol": 8.6, "LDA": 9.4, "HSE06": 6.1, "methods_agree_on_the_sign": "yes"}, "the polarisation that reverses by the layered hexagonal structure, in μC/cm²": {"r²SCAN+rVV10": 15.6, "r²SCAN": 15.3, "PBEsol": 16.0, "LDA": 16.5, "methods_agree_on_the_sign": "yes"}}, "r²SCAN+rVV10_structure_at_the_top_by_the_layered_hexagonal_structure": {"cell_A": [[9.142, 0.0, 0.0], [0.0, 10.557, 0.0], [0.0, 0.0, 9.201]], "fractional_positions": {"Al": "0.0009 0.0011 0.9706; 0.1671 0.2513 0.9705; 0.0021 0.1676 0.2130; 0.1650 0.4181 0.2172; 0.9940 0.0025 0.4665; 0.1616 0.2500 0.4663; 0.9999 0.1681 0.7244; 0.1634 0.4158 0.7182; 0.0002 0.4993 0.9654; 0.1657 0.7501 0.9671; 0.0025 0.6650 0.2127; 0.1642 0.9147 0.2175; 0.9934 0.5002 0.4720; 0.1595 0.7491 0.4700; 0.9991 0.6654 0.7248; 0.1621 0.9165 0.7193; 0.3317 0.9991 0.9690; 0.4995 0.2471 0.9684; 0.3309 0.1674 0.2153; 0.4981 0.4113 0.2186; 0.5050 0.2465 0.4696; 0.3292 0.1629 0.7222; 0.3330 0.5007 0.9661; 0.4995 0.7516 0.9682; 0.3304 0.6678 0.2132; 0.4992 0.9217 0.2166; 0.5046 0.7513 0.4694; 0.3314 0.6728 0.7228; 0.5013 0.9175 0.7211; 0.6672 0.9993 0.9671; 0.8336 0.2491 0.9721; 0.6671 0.1661 0.2131; 0.8365 0.4123 0.2135; 0.6731 0.0009 0.4706; 0.8336 0.2493 0.4650; 0.6711 0.1620 0.7243; 0.8367 0.4145 0.7241; 0.6678 0.4994 0.9687; 0.8348 0.7513 0.9691; 0.8356 0.9213 0.2145; 0.6731 0.4996 0.4697; 0.8356 0.7515 0.4691; 0.6696 0.6715 0.7215; 0.8365 0.9174 0.7231", "Sc": "0.3316 0.9985 0.4684; 0.5026 0.4141 0.7196; 0.3318 0.5027 0.4679; 0.6674 0.6664 0.2176", "N": "0.0017 0.0031 0.2132; 0.1663 0.2520 0.2138; 0.9986 0.1661 0.4699; 0.1511 0.4126 0.4643; 0.9998 0.0028 0.7240; 0.1666 0.2505 0.7229; 0.0007 0.1679 0.9674; 0.1677 0.4176 0.9716; 0.9984 0.5002 0.2134; 0.1655 0.7488 0.2130; 0.9976 0.6636 0.4722; 0.1487 0.9114 0.4660; 0.9999 0.4993 0.7240; 0.1631 0.7516 0.7242; 0.9993 0.6658 0.9654; 0.1662 0.9164 0.9709; 0.3302 0.0010 0.2210; 0.4988 0.2461 0.2138; 0.3322 0.1805 0.4679; 0.5144 0.4107 0.4730; 0.3304 0.9963 0.7165; 0.5006 0.2324 0.7238; 0.3316 0.1651 0.9696; 0.4989 0.4154 0.9646; 0.3347 0.5004 0.2206; 0.4875 0.7583 0.2134; 0.3327 0.6844 0.4699; 0.5158 0.9136 0.4725; 0.3211 0.5078 0.7145; 0.5013 0.7504 0.7242; 0.3332 0.6668 0.9667; 0.4990 0.9185 0.9652; 0.6673 0.9999 0.2133; 0.8350 0.2468 0.2177; 0.6697 0.1647 0.4657; 0.8335 0.4139 0.4685; 0.6696 0.9972 0.7245; 0.8328 0.2494 0.7195; 0.6678 0.1660 0.9717; 0.8343 0.4149 0.9691; 0.6666 0.4849 0.2128; 0.8476 0.7580 0.2196; 0.6691 0.6655 0.4666; 0.8339 0.9164 0.4691; 0.6815 0.5082 0.7252; 0.8357 0.7524 0.7185; 0.6674 0.6677 0.9723; 0.8346 0.9173 0.9686"}}, "run_times": ["one route's r²SCAN+rVV10 relaxations and elastic bands in our DFT code, with starts and steps from PET-MAD (96 atoms): 612 s on 8 vCPUs (AMD EPYC).", "a search for paths with PET-MAD, and its r²SCAN+rVV10 saddles in our DFT code, 2 runs (96 atoms): 2,612 to 4,552 s each on 16 vCPUs (AMD EPYC).", "r²SCAN+rVV10 single points in our DFT code, with a search for lower electronic states and Bader charges (96 atoms): 170 s on 16 vCPUs (AMD EPYC).", "the phases, bands and saddle relaxed again in r²SCAN, in our DFT code, with steps from PET-MAD (96 atoms): 380 s on 8 vCPUs (AMD EPYC).", "r²SCAN single points in our DFT code, with a search for lower electronic states (96 atoms): 82 s on 16 vCPUs (AMD EPYC).", "the phases, bands and saddle relaxed again in PBEsol, in our DFT code, with steps from PET-MAD (96 atoms): 290 s on 8 vCPUs (AMD EPYC).", "PBEsol single points in our DFT code, with a search for lower electronic states (96 atoms): 29 s on 16 vCPUs (AMD EPYC).", "the phases, bands and saddle relaxed again in LDA, in our DFT code, with steps from PET-MAD (96 atoms): 306 s on 8 vCPUs (AMD EPYC).", "LDA single points in our DFT code, with a search for lower electronic states (96 atoms): 22 s on 16 vCPUs (AMD EPYC).", "HSE06 single points in our DFT code, with a search for lower electronic states (96 atoms): 24 s on one H200.", "r²SCAN+rVV10 single points in our DFT code, with a search for lower electronic states and Berry phases (96 atoms): 196 s on 16 vCPUs (AMD EPYC).", "r²SCAN single points in our DFT code, with a search for lower electronic states and Berry phases (96 atoms): 215 s on 16 vCPUs (AMD EPYC).", "PBEsol single points in our DFT code, with a search for lower electronic states and Berry phases (96 atoms): 51 s on 16 vCPUs (AMD EPYC).", "LDA single points in our DFT code, with a search for lower electronic states and Berry phases (96 atoms): 46 s on 16 vCPUs (AMD EPYC)."]}